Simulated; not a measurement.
{"formula": "CdSiSb2", "space_group": "I-42d", "property": "band gap", "method": {"name": "HSE06, without phonons or spin–orbit coupling, but for the values that name the coupling", "program": "dft"}, "notes": ["The change that spin–orbit coupling makes to the gap is from HSE06 made self-consistent with it.", "In our tests on 16 gaps under 4 eV, HSE06 with the coupling was 0.2 eV narrower than measured on average, and it can be 1 eV narrower in an ionic crystal."], "structure": {"cell": {"a": 6.318, "c": 11.984}, "sites": [["Cd", "4a", 0, 0, 0], ["Si", "4b", 0, 0, 0.5], ["Sb", "8d", 0.2788, 0.25, 0.125]], "relaxed_in": "r²SCAN+rVV10", "starting_structure": "a calculated one from the Alexandria database"}, "values": {"band_gap_eV": 0.94, "gap_type": "direct", "valence_top_at": "Γ", "conduction_bottom_at": "Γ", "least_direct_gap_eV": 0.94, "band_gap_with_spin_orbit_eV": 0.78, "least_direct_gap_with_spin_orbit_eV": 0.78}, "ground_state": {"method": "r²SCAN+rVV10", "program": "dft", "energy_above_hull_meV_per_atom": 79, "band_gap_eV": 0.65, "band_gap_with_spin_orbit_eV": 0.51, "magnetic_order": "none"}, "notes_on_the_results": {"on_the_method": {"known_error": "In our tests on 27 semiconductors to which it gave under 1 eV, HSE06 missed the measured gap by 0.2 eV on average."}}, "run_times": {"this_property": ["HSE06 single point with band energies (8 atoms, 75 k-points, bands at 2 k-points): 34 s on 16 vCPUs (AMD EPYC).", "HSE06 single point (8 atoms, 16 k-points): 7 s on 16 vCPUs (AMD EPYC).", "HSE06+SOC single point (8 atoms, 16 k-points): 27 s on 16 vCPUs (AMD EPYC).", "Together these used 18 vCPU-minutes."]}}